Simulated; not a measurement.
{"formula": "SrCuScSe3", "space_group": "P2_1/m", "property": "point defect", "of": {"defect": "Mg on Cu's site"}, "method": {"name": "HSE06 supercell at one k-point, with the atoms held where r²SCAN left them after a search in PBEsol, and corrected for its size", "program": "VASP 6.6.1, with our DFT code for the band gap and the permittivities, and pydefect 0.10.1 for the correction"}, "notes": ["Charges from +1 to −1 were calculated, in a supercell of 48 atoms whose images lie 10.4 Å apart. There, at one mean-value k-point, away from Γ, VASP relaxed ten defect structures with PBEsol, and then, with r²SCAN, the best at each charge that the defect held. A relaxation stops, often at its first step in the second functional, once it is predicted to gain under 4 meV more in the first or 8 meV in the second, and that gain is counted. One that runs out of steps may have up to 50 meV left. The size correction (after Kumagai and Oba) uses a static permittivity of 12.4 to 18.1 by axis.", "Only the nearest neighbours are listed, so longer bonds may be left out.", "A shallow level's depth isn't the hybrid's own, since the model takes its mass and permittivity from the study in r²SCAN.", "The remaining notes are on the crystal's structure and ground state.", "r²SCAN puts Cu's and Ag's filled d levels too high, so such a compound's gap is typically 0.6 to 1.1 eV too narrow, and can close."], "caution": "Some of these results are doubtful; see the notes after them.", "values": {"host_band_gap_eV": 1.3, "stable_charges": [1, 0], "transition_levels": [{"charges": "+1/0", "above_valence_band_eV": 1.27, "below_conduction_band_eV": 0.03, "kind": "shallow donor"}]}, "structure": {"cell": {"a": 8.25, "b": 3.975, "c": 8.936, "beta": 105.5}, "sites": [["Sr", "2e", 0.1986, 0.25, 0.2465], ["Cu", "2e", 0.0796, 0.25, 0.5853], ["Sc", "2e", 0.676, 0.25, 0.1618], ["Se", "2e", 0.1067, 0.25, 0.8649], ["Se", "2e", 0.5533, 0.25, 0.8432], ["Se", "2e", 0.7656, 0.25, 0.4726]], "relaxed_in": "r²SCAN", "starting_structure": "a calculated one from the Open Quantum Materials Database"}, "ground_state": {"method": "r²SCAN", "program": "our DFT code", "energy_above_hull_meV_per_atom": 6, "magnetic_order": "none"}, "notes_on_the_results": {"notes": ["VASP then ran HSE06 on two of the defect's structures and on the perfect cell, with the atoms held. Those are the states that were stable in r²SCAN or might become so, and the hybrid hasn't tested any other charge. The valence-band top is the perfect cell's highest level, moved by r²SCAN's step from its k-point to the true top, and the gap of 1.3 eV is HSE06's by our DFT code.", "As the Fermi level rises through the gap, the defect's charge goes from +1 to 0. (+1/0) is shallow: no deeper state of its electron was found, and a hydrogen-like model with a calculated band mass of 0.57 free-electron masses binds it by roughly 0.032 eV. No negative state was found to be stable in the gap.", "Counting from the valence-band top, the study from r²SCAN's energies, in the same gap, has (+1/0) shallow, about 0.032 eV from the conduction-band bottom by a hydrogen-like model.", "At a charge of +1, it has 4 Se at 2.49 to 2.54 Å and 2 Cu at 2.75 Å, where Cu had 4 Se at 2.45 to 2.52 Å and 2 Cu at 2.63 Å.", "In HSE06 some of the charge is in a band at a charge of 0, so that state is left out.", "At a charge of −1 the extra electrons spread widely from each of the search's usual starting structures that settled in PBEsol, whose conduction band lies too low. So four distorted starting structures were relaxed again at a k-point where that band lies 0.22 eV higher. None gave a settled structure with those electrons localised in the gap. A DX centre isn't ruled out.", "These further numbers aren't settled. A state at a charge of 0 isn't counted, since some of the charge is in a band. If it is counted, then by HSE06's own states, at +1 and 0, (+1/0) lies 0.19 eV inside the conduction band. The energy of so spread an electron depends on the cell. At its one k-point, the perfect crystal's lowest empty level lies 0.47 eV above the conduction-band bottom, and the electron gains up to 0.12 eV by exchange with itself.", "The remaining notes are on the crystal's structure and ground state.", "The crystal lies 6 meV per atom above another structure of this formula, one from OQMD in space group Cmcm."], "on_the_method": {"known_error": "Twenty donors' levels were 0.13 eV from measured ones on average, but the eight deeper than 0.1 eV were 0.3 off and the worst 1.2."}}, "run_times": {"this_property": ["Our DFT code, r²SCAN single point (12 atoms, 36 k-points): 12 s on 4 vCPUs (AMD EPYC).", "Our DFT code, HSE06 single point with band energies (12 atoms, 48 k-points, bands at 1 k-point): 1.7 min on 16 vCPUs (AMD EPYC).", "Our DFT code, r²SCAN single point with band energies (12 atoms, 72 k-points, bands at 4 k-points): 20 s on 4 vCPUs (AMD EPYC).", "Our DFT code, r²SCAN DFPT Γ-point phonons, permittivity and Born charges with their ground state (12 atoms, 144 k-points, further k-points of its own for the field's response): 2.5 min on 16 vCPUs (AMD EPYC).", "pydefect, finite-size charge corrections, 10 runs: 2 to 3 s each on 4 vCPUs (AMD EPYC), summing to 21 s.", "Its runs, timed or not, include those on the perfect crystal, and the semilocal search for the defect's structures."]}}